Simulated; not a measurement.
{"formula": "Ba(OH)I", "space_group": "Pnma", "property": "relaxed structure and formation energy", "method": {"name": "r²SCAN+rVV10", "program": "dft", "known_error": "On compounds with a large volume per atom in our tests, it missed measured formation enthalpies by 0.06 eV per atom and volumes by 1.7% on average. Its competing phases and elements may have used any of our builds. Put on one zero, their energies agreed within 0.13 meV per atom in nine of ten, but about one magnetic run in fifty ended in another state."}, "notes": ["A learned potential took the relaxation's first steps, and DFT finished it. No distortion of lower symmetry was looked for, except any that an order of spins or orbitals brings, so the crystal may be unstable against one.", "The values with spin–orbit coupling rest on a further run, with no atom moved. All the others leave it out.", "The hull is built from a list of measured and predicted phases of these elements, in the same method. Most of those were relaxed by a learned potential and then loosely by DFT, which in a few left the potential's cell as it was.", "The formation energy leaves out zero-point energy, which matters with so much hydrogen.", "The formation energy is relative to bcc Ba, O₂ molecules, H₂ molecules and solid I₂.", "Our list of phases has no other structure of this formula, so none was compared.", "The gap in r²SCAN+rVV10 is typically 20 to 30% too narrow, by our tests.", "With spin–orbit coupling a gap in r²SCAN+rVV10 is usually too narrow, so it needn't be nearer the real one than the gap without."], "structure": {"cell": {"a": 7.981, "b": 4.481, "c": 11.002}, "sites": [["Ba", "4c", 0.1884, 0.25, 0.0813], ["O", "4c", 0.3676, 0.25, 0.4646], ["H", "4c", 0.285, 0.25, 0.4005], ["I", "4c", 0.4695, 0.25, 0.8195]], "relaxed_in": "r²SCAN+rVV10", "before_relaxation": {"source": "a calculated one from the Materials Project", "space_group": "Pnma", "cell": {"a": 8.135, "b": 4.559, "c": 11.223}, "sites": [["Ba", "4c", 0.1893, 0.25, 0.081], ["O", "4c", 0.3691, 0.25, 0.4657], ["H", "4c", 0.2897, 0.25, 0.4002], ["I", "4c", 0.4711, 0.25, 0.8188]]}}, "values": {"formation_energy_eV_per_atom": -2.095, "energy_above_hull_meV_per_atom": 0, "cohesive_energy_eV_per_atom": 4.31, "band_gap_eV": 4.71, "gap_is_direct": true, "least_direct_gap_eV": 4.71, "density_g_per_cm3": 4.75, "volume_Å3_per_atom": 24.59, "magnetic_order": "none", "formation_energy_with_spin_orbit_eV_per_atom": -2.089, "band_gap_with_spin_orbit_eV": 4.43, "least_direct_gap_with_spin_orbit_eV": 4.43, "dimensions_of_bonding": 3, "is_polar": false, "nearest_neighbours_Å": {"O–H": 0.97, "Ba–O": 2.61, "H–I": 3.15}, "neighbours": {"Ba": "3 O (1 at 2.61 and 2 at 2.62 Å) and 5 I (1 at 3.65, 2 at 3.67 and 2 at 3.70 Å) [BaO₃I₅ square antiprism]", "O": "1 H at 0.97 Å and 3 Ba (1 at 2.61 and 2 at 2.62 Å)", "H": "1 O at 0.97 Å, facing 2 I at 3.15 Å (O–H···I 130°)", "I": "2 H at 3.15 Å (bonded to other atoms) and 5 Ba (1 at 3.65, 2 at 3.67 and 2 at 3.70 Å)"}, "lowest_mixture_of_other_formulas": [{"formula": "Ba(OH)2", "space_group": "P2_1/c", "share_of_atoms": 0.469, "formation_energy_eV_per_atom": -1.986, "structure_is_from": "the Materials Project"}, {"formula": "Ba4OI6", "space_group": "P6_3mc", "share_of_atoms": 0.344, "formation_energy_eV_per_atom": -2.308, "structure_is_from": "the Materials Project"}, {"formula": "BaI2·H2O", "space_group": "Pnma", "share_of_atoms": 0.188, "formation_energy_eV_per_atom": -1.626, "structure_is_by_analogy": true}], "energy_above_that_mixture_meV_per_atom": -66}, "notes_on_the_results": {"notes": ["Through its 3 O and 5 I, Ba shares faces with 2 Ba, edges with 6 Ba, and corners with 8 Ba.", "No moments survive from a start with parallel spins.", "The band gap is direct, at Γ."]}, "run_times": {"relaxation_and_ground_state": ["r²SCAN+rVV10 single point, 2 runs (16 atoms): 10 s (16 k-points) and 23 s (30 k-points, spin-polarised) on 4 vCPUs (AMD EPYC).", "r²SCAN+rVV10 single point (16 atoms, 108 k-points): 8 s on 16 vCPUs (AMD EPYC).", "r²SCAN+rVV10 relaxation (16 atoms, 30 k-points, 6 steps): 12 s on 16 vCPUs (AMD EPYC).", "r²SCAN+rVV10 single point with band energies (16 atoms, 30 k-points, bands at 66 k-points): 10 s on 16 vCPUs (AMD EPYC).", "r²SCAN+rVV10 single point with band energies, 2 runs (16 atoms, 30 k-points): 13 s (bands at 6 k-points) and 15 s (bands at 9 k-points) on 4 vCPUs (AMD EPYC).", "r²SCAN+rVV10+SOC single point with band energies, 3 runs (16 atoms, 16 k-points): from 13 s (bands at 12 k-points) to 23 s (with a search for the band edges over many further k-points) on 16 vCPUs (AMD EPYC), summing to 50 s.", "Together these used 25 vCPU-minutes."]}}